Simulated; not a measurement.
{"fragment": "CHCHCH", "formula": "C3H3", "face": "MnP-type RhSi(011)", "about": "Part of a network of reactions for the thermal atomic layer deposition of RhSi on itself. The slab was cut from the crystal at rev-vdW-DF2's lattice (a = 5.570, b = 3.107, c = 6.393 Å), and is 7.0 Å thick, with its lowest 50% of atoms held and Si outermost. In rev-vdW-DF2 it had the lowest surface energy of 38 endings of 9 low-index faces that aren't polar, each in its smallest cell, at chemical potentials midway between those of the film's equilibria with its two neighbouring solids. In rev-vdW-DF2's tests of this slab with Cl, CO and an adatom, a finer k-mesh than the energies' moved an energy of adsorption by up to 0.02 eV (1.2%), and more held layers by 0.05 eV (3.8%), where the percentages are of those energies' mean size. The film is taken to be this form of the crystal, though it may grow in another, or be amorphous.", "method": "Plane-wave PAW DFT. rev-vdW-DF2 made the structures and vibrations, from starts that learned potentials proposed, and r²SCAN+rVV10, optB88-vdW and RPBE are single points on those structures. optB88-vdW is close kin to rev-vdW-DF2, so their agreement shows little, and RPBE has no dispersion, so it binds large fragments too weakly. A star marks what is adsorbed. Each fragment is alone in its cell on a clean face, where a film that grows is crowded and rough. Energies are electronic, with no zero-point energy unless they say so. The slab is Rh48Si48, with its lowest 48 atoms held, in a cell of 1.58 nm² by 22.5 Å, with a dipole correction. Its k-mesh is 2×2 shifted for structures and 2×2 shifted for energies, which are extrapolated from a Gaussian smearing of 0.2 eV. Each energy had a search for lower electronic states. rev-vdW-DF2's also tested for a magnet, and the other methods have spin only where it found one. Free molecules and solids were relaxed in rev-vdW-DF2 too, in cells and meshes of their own, and each method has one cutoff for them and the slab. Atoms count as bonded within 1.22 times the sum of their covalent radii plus 0.1 Å, and hollows of different stacking aren't told apart. Wavenumbers are with the slab held still, so by the reduced mass the stretch of a bond to one of its atoms is too low, by up to about half where that atom is much the lighter.", "search": "The learned potential PET-MAD relaxed 112 starts, which were made by docking it at random sites. It then tried 64 changes to the lowest. Another learned potential relaxed 144 more starts. DFT relaxed 3 of the proposed structures.", "known_errors": ["Against 9 binding energies of H, O and small molecules on Ru, Rh and Ir, derived from measurements, the mean absolute error was 0.33 eV (29% of the mean size) in rev-vdW-DF2, 0.49 (43%) in r²SCAN+rVV10, 0.33 (29%) in optB88-vdW and 0.29 (25%) in RPBE. In rev-vdW-DF2, all of them were too strong. RPBE's error is mostly that of NH₃ and two alkanes, which it binds too weakly or not at all. In rev-vdW-DF2, 7 differences between them of over 0.2 eV (0.61 on average) were 25% off, and 100% had the right sign. So rev-vdW-DF2 missed our pass mark (0.2 eV and 25%, with differences under 50% off and 85% right in sign). Trends between faces are barely tested. No measured case had a halogen, a precursor or a large ligand, or was on Mo or a compound.", "A random 75 early fragments were searched again, about three times as hard and from another seed. In rev-vdW-DF2 that found a state over 0.1 eV lower (3% of a mean formation energy) in 6 of them, by at most 0.8 eV. The larger ones among them had had about 50 to 65 starts on PET-MAD, where later ones have 112."], "first_starts_that_became_something_else_on_PET-MAD": {"CHCCH* + H*": 4, "cyclo[CHCHCH]*": 4}, "formation_energy_eV": {"reaction": "3 CH4(g) → CHCHCH* + 4.5 H2(g)", "rev-vdW-DF2": 3.08, "r²SCAN+rVV10": 3.37, "optB88-vdW": 3.04, "RPBE": 3.97, "range": "0.93 eV, 28% of their mean size (0.33 eV without RPBE)", "signs": "agree"}, "in_rev-vdW-DF2": {"bonded": "C to 1 Si; C to 1 Rh and 1 Si", "bonds_to_the_slab_Å": {"C1–Si(s)": [1.85], "C5–Si(s)": [1.88], "C5–Rh(s)": [2.24]}, "own_bonds_Å": {"C1–H2": 1.09, "C1–C3": 1.36, "C3–H4": 1.1, "C3–C5": 1.46, "C5–H6": 1.1}, "bader_charge_e": -1.44, "bader_charges_e": {"C1": -0.75, "H2": 0.04, "C3": -0.02, "H4": 0.03, "C5": -0.78, "H6": 0.03}, "work_function_eV": {"clean": 4.84, "with_it": 4.72}, "d_band_centre_of_the_bonded_atoms_when_clean_eV": -2.06, "largest_move_of_a_slab_atom_Å": 0.2, "poses_and_their_eV_above_it_on_the_structures_mesh": [["C to 1 Si; C to 1 Rh and 1 Si", 0.0], ["C to 1 Si; C to 1 Rh and 1 Si", 0.03], ["C to 1 Rh and 1 Si (×2)", 0.05]], "structure_Å": "C1 0.00 0.00 1.97; H2 -0.24 0.71 2.76; C3 0.19 -1.32 2.26; H4 0.18 -1.64 3.32; C5 0.40 -2.38 1.29; H6 1.03 -3.22 1.65; Si(s) 0.29 0.44 0.20; Rh(s) 0.90 -1.75 -0.79; Si(s) -1.02 -2.92 0.19"}, "run_times": ["a search for a fragment's poses with the learned potential PET-MAD (102 atoms): 544 s on 16 vCPUs (AMD EPYC).", "relaxations with a learned potential, and not DFT (102 atoms): 24 s on one shared H100.", "rev-vdW-DF2 relaxation of a slab, 4 runs (96 to 102 atoms): 34 to 215 s each on 16 vCPUs (AMD EPYC).", "rev-vdW-DF2 single point on a slab, with a search for lower electronic states, 3 runs (96 to 102 atoms): 20 to 335 s each on 16 vCPUs (AMD EPYC).", "r²SCAN+rVV10 single point on a slab, with a search for lower electronic states, 2 runs (96 to 102 atoms): 98 to 143 s each on 16 vCPUs (AMD EPYC).", "optB88-vdW single point on a slab, with a search for lower electronic states, 2 runs (96 to 102 atoms): 34 to 43 s each on 16 vCPUs (AMD EPYC).", "RPBE single point on a slab, with a search for lower electronic states, 2 runs (96 to 102 atoms): 19 to 26 s each on 16 vCPUs (AMD EPYC).", "rev-vdW-DF2 force constants of an adsorbate by finite differences in the DFT code (102 atoms): 566 s on 16 vCPUs (AMD EPYC)."]}